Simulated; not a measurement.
{"formula": "GdPd3", "space_group": "Pm-3m", "property": "a structure, formation energy and energy above competing phases from up to four learned potentials", "method": {"name": "a look by learned potentials, starting from the crystal as relaxed in r²SCAN", "program": "UPET 0.3.1; MACE 0.3.16; ASE 3.30", "run_in": "the learned potential PET-OMATPES", "as_run": ["Learned potentials relaxed the crystal again, with its symmetry kept, so the structure and all values here come from their relaxations and not from DFT's. They give no moments and no gap. This is PET-OMATPES's structure."], "in_general": "Up to four learned potentials, and not DFT, relax the crystal, its elements and its likeliest competing phases: PET-MAD 1.6 and PET-OMATPES, which learned r²SCAN, and PET-OMat and MACE-MPA-0, which learned PBE. The first that suits it gives the values. None has dispersion or tells magnetic orders apart. For nine in ten dense, nonmagnetic crystals, volume was within 1% of r²SCAN's, and energy above competing phases within 25 meV per atom. ASE relaxes each structure, and our own scripts compare their energies. A gas is taken as a solid, with a fixed correction to r²SCAN's gas in the potentials that learned that functional."}, "notes": ["potential | learned from | space group | volume (Å³ per atom) | formation energy (eV per atom) | height above the lowest mixture (meV per atom)", "PET-MAD is left out, since it didn't learn Gd soundly.", "Fixed settings of the potentials' relaxations of a crystal and its competing phases, unless a run says otherwise: BFGS moves the atoms and the cell together, in steps of up to 0.15 Å, until the forces are under 0.003 eV/Å or ten energies in a row lie within 0.04 meV per atom. It stops after 300 steps, or fewer in a cell of over 20 atoms, and has then settled only if its energy moved by under 2 meV per atom in the last fifth of those steps."], "structure": {"cell": {"a": 4.115}, "sites": [["Gd", "1a", 0, 0, 0], ["Pd", "3c", 0, 0.5, 0.5]], "relaxed_in": "r²SCAN", "starting_structure": "a measured one from the Crystallography Open Database"}, "values": {"volume_in_a_learned_potential_at_its_own_relaxed_structure_in_Å³_per_atom": 17.45, "formation_energy_in_a_learned_potential_at_its_own_relaxed_structures_in_eV_per_atom": -0.857, "energy_above_competing_phases_in_a_learned_potential_at_its_own_relaxed_structures_in_meV_per_atom": -152}, "notes_on_the_results": {"notes": ["Learned potentials relaxed the crystal again, with its symmetry kept, so the structure and all values here come from their relaxations and not from DFT's. They give no moments and no gap. This is PET-OMATPES's structure.", "Relaxed GdPd₃: space group Pm-3m, 4 atoms in the primitive cell, 17.45 Å³ per atom, 11.34 g/cm³", "{\"group\": \"Pm-3m\", \"cell\": {\"a\": 4.117}, \"sites\": [[\"Gd\", \"1a\", 0, 0, 0], [\"Pd\", \"3c\", 0, 0.5, 0.5]]}", "Neighbours: Gd has 12 Pd at 2.91 Å [cuboctahedron]. Pd has 4 Gd at 2.91 Å and 8 Pd at 2.91 Å [cuboctahedron].", "PET-OMATPES | r²SCAN | Pm-3m | 17.45 | −0.857 | −152", "PET-OMat | PBE | Pm-3m | 17.87 | −0.830 | −132", "MACE-MPA-0 | PBE | Pm-3m | 18.14 | −0.854 | −152", "Each potential's energies are on its own scale. It relaxed the elements too, and the listed phases that were likeliest to compete: 7 compounds of other formulas. In PET-OMATPES the energy above these competing phases is −152 meV per atom, which is the height above the mixture.", "In PET-OMATPES and MACE-MPA-0, the lowest mixture is 82% Gd₂Pd₇ (structure by analogy, space group R-3m) and 18% Gd₃Pd₅ (from OQMD, space group Cmcm), by atoms. In PET-OMat, it is 71% GdPd₄ (from Alexandria, space group I4/m) and 29% Gd₃Pd₅ (from OQMD, space group Cmcm), by atoms.", "Relaxing the crystal took 3 steps in PET-OMATPES (from PET-OMat's result), 3 steps in PET-OMat and 3 steps in MACE-MPA-0."]}, "run_times": {"this_calculation": ["The learned potentials MACE-MPA-0, PET-OMat and PET-OMATPES, relaxation in each, 11 runs: from 10 s (4 atoms) to 23 s (16 atoms) on 4 vCPUs (AMD EPYC), summing to 3.1 min.", "The learned potentials MACE-MPA-0, PET-MAD, PET-OMat and PET-OMATPES, relaxation in each (1 atom): 24 s on 4 vCPUs (AMD EPYC).", "Together these used 14 vCPU-minutes."]}}